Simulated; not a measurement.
{"formula": "AuSn", "space_group": "P6_3/mmc", "property": "dilute substitutional solute", "of": {"solute": "Al"}, "method": {"name": "r²SCAN supercell, relaxed in a fixed cell and corrected for its strain", "program": "dft", "known_error": "In pure non-magnetic metals, plain r²SCAN missed 22 measured heats of solution by 0.13 eV on average and up to 0.5, 32 changes of volume by 0.6 Å³ and up to 3.8, with transition metals' the worst, and 18 bindings with a vacancy by 0.07 eV and up to 0.2, and all three heats at saturation were 0.3 to 0.7 eV too high; no compound was checked."}, "notes": ["One atom of Al took the place of one of Sn or Au in a supercell of 48 atoms that repeats every 10.4 Å, and the atoms were relaxed in the fixed cell. Each of two unlike sites was calculated.", "No site between the atoms was calculated. Each relaxation kept its starting symmetry, so a lower form with less would have been missed. Zero-point motion and the entropy of vibrations are left out.", "The values leave out spin–orbit coupling."], "structure": {"cell": {"a": 4.355, "c": 5.602}, "sites": [["Au", "2a", 0, 0, 0], ["Sn", "2c", "1/3", "2/3", 0.25]], "relaxed_in": "r²SCAN", "starting_structure": "a measured one from the Crystallography Open Database"}, "values": {"replaces": "Sn", "heat_of_solution_from_its_element_eV": -0.49, "chemical_potential_of_the_replaced_atom_for_that_heat_from_its_element_eV": -0.26, "heat_of_solution_at_saturation_eV": 0.33, "change_of_volume_Å3_per_solute_atom": -9.4}, "ground_state": {"method": "r²SCAN", "program": "dft", "energy_above_hull_meV_per_atom": 0, "magnetic_order": "none"}, "notes_on_the_results": {"notes": ["Its heat of solution on Sn is −0.49 eV, counted from fcc Al (space group Fm-3m), so dissolving it gives off heat. That is for the growth of the host that favours the solute most, with a chemical potential, counted from the element at 0 K, of −0.26 eV for Sn, in equilibrium with elemental Au. It would be 0.13 eV on Au, in the growth that favours each. At saturation the heat on Sn is 0.33 eV, with chemical potentials, counted from the elements at 0 K, of −0.63 eV for Al and −0.07 eV for Sn, in equilibrium with solid AuAl₂ from the Materials Project and solid Au₇Al₄ from our own calculations. The higher that is, the less dissolves.", "Relaxing moves the nearest atoms: 6 Au by 0.17 Å inwards on average. By the cell's stress and the host's bulk modulus, each atom of Al would shrink the crystal by 9.4 Å³, or 41% of a mean atom's volume. For the fixed cell's strain, 0.01 eV has been taken off its energy there. No moment was put on the solute."]}, "run_times": {"this_property": ["Choice of a supercell: 3 s on 16 vCPUs (Intel Xeon).", "r²SCAN single point, 3 runs (4 atoms, 1,536 k-points): 12 to 15 s each on 4 vCPUs (AMD EPYC), summing to 41 s.", "r²SCAN single point, 2 runs (48 atoms, 128 k-points): 50 to 93 s each on 16 vCPUs (AMD EPYC).", "r²SCAN relaxation in a fixed cell, 4 runs (48 atoms, 3×3×3 k-mesh): from 26 s to 73 s (both of those: 4 steps) on 16 vCPUs (AMD EPYC), summing to 3.1 min.", "Together these used 92 vCPU-minutes.", "Its runs, timed or not, include those on the perfect crystal, but not any shared ones behind its elements' energies and its competing phases."]}}